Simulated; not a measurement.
{"formula": "AgCuS", "space_group": "Pnma", "property": "point defect", "of": {"defect": "interstitial H"}, "method": {"name": "DD-RSH-CAM supercell at one k-point, with the atoms held where r²SCAN left them after a search in PBEsol, and corrected for its size", "program": "VASP 6.6.1, with our DFT code for the band gap and the permittivities, and pydefect 0.10.1 for the correction", "known_error": "Hydrogen's levels were 0.13 eV from measured ones on average in eight semiconductors."}, "notes": ["Charges from +1 to −1 were calculated, in a supercell of 48 atoms whose images lie 10.3 Å apart. There, at one mean-value k-point, away from Γ, VASP relaxed eleven defect structures with PBEsol, and then, with r²SCAN, the best at each charge that the defect held. A relaxation stops, often at its first step in the second functional, once it is predicted to gain under 4 meV more in the first or 8 meV in the second, and that gain is counted. One that runs out of steps may have up to 50 meV left. The size correction (after Kumagai and Oba) uses a static permittivity of 12 to 22 by axis.", "Only its likeliest places were calculated, so a lower one may have been missed. Only the nearest neighbours are listed, so longer bonds may be left out.", "The remaining notes are on the crystal's structure and ground state.", "A measured crystal that otherwise matches it is reported with a distortion to a lower symmetry, which the calculated one lacks.", "r²SCAN puts Cu's and Ag's filled d levels too high, so such a compound's gap is typically 0.6 to 1.1 eV too narrow, and can close."], "structure": {"cell": {"a": 8.156, "b": 3.98, "c": 6.577}, "sites": [["Ag", "4c", 0.0127, 0.25, 0.1787], ["Cu", "4c", 0.24, 0.25, 0.8015], ["S", "4c", 0.2268, 0.25, 0.4519]], "relaxed_in": "r²SCAN", "starting_structure": "a measured one from the Crystallography Open Database"}, "values": {"host_band_gap_eV": 1.35, "stable_charges": [1, -1], "transition_levels": [{"charges": "+1/-1", "above_valence_band_eV": 0.83, "below_conduction_band_eV": 0.51}]}, "ground_state": {"method": "r²SCAN", "program": "our DFT code", "energy_above_hull_meV_per_atom": 17, "magnetic_order": "none"}, "notes_on_the_results": {"notes": ["VASP then ran DD-RSH-CAM on three of the defect's structures and on the perfect cell, with the atoms held. Those are the states that were stable in r²SCAN or might become so, and the hybrid hasn't tested any other charge. The valence-band top is the perfect cell's highest level, moved by r²SCAN's step from its k-point to the true top, and the gap of 1.3 eV is DD-RSH-CAM's by our DFT code. DD-RSH-CAM's share of exact exchange falls from 100% at short range to 10% at long range, which is the inverse of the crystal's electronic permittivity, and is half way between at 0.4 Å. In our tests DD-RSH-CAM gives Cu₂O its measured gap, but makes those of CuCl, CuBr and CuI 0.5 to 0.8 eV too wide.", "As the Fermi level rises through the gap, the defect's charge goes from +1 to −1. (+1/−1) lies 0.83 eV above the valence-band top and 0.51 eV below the conduction-band bottom. It takes more than one electron at once (negative U), and there the charge 0 lies 0.42 eV higher by a hydrogen-like estimate.", "Counting from the valence-band top, the study from r²SCAN's energies, in HSE06's gap of 1.2 eV, has (+1/−1) at 0.61 eV. That puts (+1/−1) 0.61 eV below HSE06's conduction-band bottom.", "At a charge of +1, it has 1 S at 1.38 Å. At a charge of −1, it has 2 Cu at 1.65 to 1.80 Å and 2 Ag at 2.10 Å.", "The remaining notes are on the crystal's structure and ground state.", "The crystal's relaxation began in space group Pmc2_1 with 12 atoms in the primitive cell, and ended within 0.03 Å of the higher symmetry of space group Pnma."]}, "run_times": {"this_property": ["Our DFT code, r²SCAN DFPT permittivity and Born charges with their ground state (12 atoms, 200 k-points, further k-points of its own for the field's response): 77 s on 16 vCPUs (AMD EPYC).", "Our DFT code, RPA@r²SCAN dielectric matrix at one q-point with its ground state (12 atoms, 2 k-points, 891 empty bands, 150 eV screening cutoff): 15 s on 16 vCPUs (AMD EPYC).", "Our DFT code, DD-RSH-CAM single point (12 atoms, 72 k-points): 72 s on 16 vCPUs (AMD EPYC).", "Our DFT code, DD-RSH-CAM's screened stand-in single point with band energies (12 atoms, 72 k-points, bands at 2 k-points): 1.8 min on 16 vCPUs (AMD EPYC).", "Our DFT code, r²SCAN single point (12 atoms, 54 k-points): 10 s on 4 vCPUs (AMD EPYC).", "Our DFT code, HSE06 single point with band energies (12 atoms, 72 k-points, bands at 2 k-points): 2.3 min on 16 vCPUs (AMD EPYC).", "Our DFT code, r²SCAN single point with band energies (12 atoms, 108 k-points, bands at 4 k-points): 13 s on 4 vCPUs (AMD EPYC).", "Our DFT code, r²SCAN DFPT Γ-point phonons, permittivity and Born charges with their ground state (12 atoms, 200 k-points, further k-points of its own for the field's response): 2.1 min on 16 vCPUs (AMD EPYC).", "pydefect, finite-size charge corrections, 13 runs: 2 to 4 s each on 4 vCPUs (AMD EPYC), summing to 44 s.", "Its runs, timed or not, include those on the perfect crystal, and the semilocal search for the defect's structures."]}}